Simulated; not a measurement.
{"formula": "ZnS", "space_group": "P3m1", "property": "Seebeck coefficient against doping and temperature", "of": {"carriers": "holes"}, "method": {"name": "Boltzmann equation at a constant relaxation time, on r²SCAN's bands with spin–orbit coupling", "program": "The DFT code and BoltzTraP2 26.3.1", "known_error": "In our only tests with gaps over 1 eV in r²SCAN, on three oxides and TiCoSb, whose gaps reach 2.2 eV, it fell short of all 14 measured coefficients, typically by a third. Our checks add no k-points between the lines that a note describes, so a value can occasionally be off by several times what they show, above all where many bands cross near an edge, as in a supercell."}, "notes": ["Each mass is that of one parabolic band with as many holes and the same conductivity or Seebeck coefficient.", "The values without an axis are for grains of all orientations side by side.", "While one sign of carrier conducts, the coefficient depends on how the relaxation time changes with energy, and not on its length. The second set of values has scattering in proportion to the density of states, which in doped crystals missed measurements by more, nearly always falling short, and sometimes had the wrong sign.", "The highest power factor is sought among the dopings of 10¹⁷ to 10²¹ per cm³ that give the coefficient the carriers' own sign, and leave the Fermi level within 0.5 eV of the gap.", "Doping only moves the Fermi level in the static crystal's bands, which is crude at 10²¹ per cm³. Phonon drag and polarons are left out, and whether the crystal can be so doped or so heated isn't calculated.", "The remaining notes are on the crystal's structure and ground state.", "The gap in r²SCAN is typically 20 to 30% too narrow, by our tests."], "structure": {"cell": {"a": 3.809, "c": 43.623}, "sites": [["Zn", "1a", 0, 0, 0], ["Zn", "1a", 0, 0, 0.143], ["Zn", "1a", 0, 0, 0.2861], ["Zn", "1a", 0, 0, 0.4291], ["Zn", "1a", 0, 0, 0.6431], ["Zn", "1a", 0, 0, 0.786], ["Zn", "1b", "1/3", "2/3", 0.0714], ["Zn", "1b", "1/3", "2/3", 0.2145], ["Zn", "1b", "1/3", "2/3", 0.3576], ["Zn", "1b", "1/3", "2/3", 0.5718], ["Zn", "1b", "1/3", "2/3", 0.8573], ["Zn", "1c", "2/3", "1/3", 0.5004], ["Zn", "1c", "2/3", "1/3", 0.7145], ["Zn", "1c", "2/3", "1/3", 0.9287], ["S", "1a", 0, 0, 0.0535], ["S", "1a", 0, 0, 0.1966], ["S", "1a", 0, 0, 0.3396], ["S", "1a", 0, 0, 0.4826], ["S", "1a", 0, 0, 0.6966], ["S", "1a", 0, 0, 0.8395], ["S", "1b", "1/3", "2/3", 0.125], ["S", "1b", "1/3", "2/3", 0.2681], ["S", "1b", "1/3", "2/3", 0.4112], ["S", "1b", "1/3", "2/3", 0.6253], ["S", "1b", "1/3", "2/3", 0.9108], ["S", "1c", "2/3", "1/3", 0.5539], ["S", "1c", "2/3", "1/3", 0.7681], ["S", "1c", "2/3", "1/3", 0.9822]], "relaxed_in": "r²SCAN", "starting_structure": "a calculated one from the Materials Project"}, "values": {"net_doping_per_cm3": [1e+18, 1e+19, 1e+20, 1e+21], "seebeck_coefficient_microvolt_per_K": {"300 K": [559, 364, 188, 63], "600 K": [671, 474, 281, 114], "900 K": [729, 531, 335, 154]}, "seebeck_coefficient_with_scattering_by_density_of_states_microvolt_per_K": {"300 K": [469, 277, 120, 42], "600 K": [596, 399, 215, null], "900 K": [663, 466, 273, null]}, "seebeck_coefficient_by_axis_microvolt_per_K": {"a": {"300 K": [556, 361, 186, 65], "600 K": [672, 474, 282, 117], "900 K": [732, 534, 338, 158]}, "c": {"300 K": [null, null, null, null], "600 K": [null, null, null, null], "900 K": [null, null, null, null]}}, "conductivity_over_relaxation_time_1e18_per_ohm_m_s": {"300 K": [0.019, 0.19, 1.8, null], "600 K": [null, null, null, null], "900 K": [null, null, null, null]}, "conductivity_over_relaxation_time_by_axis_1e18_per_ohm_m_s": {"a": {"300 K": [0.025, 0.24, 2.3, 22], "600 K": [0.023, 0.23, 2.3, 22], "900 K": [0.022, 0.22, 2.2, 22]}, "c": {"300 K": [null, null, null, null], "600 K": [null, null, null, null], "900 K": [null, null, null, null]}}, "fermi_level_below_the_valence_band_top_eV": {"300 K": [-0.09, -0.03, 0.04, 0.19], "600 K": [-0.26, -0.14, -0.01, 0.18], "900 K": [-0.44, -0.26, -0.08, 0.16]}, "conductivity_mass_in_electron_masses": {"300 K": [1.5, 1.5, 1.5, null], "600 K": [null, null, null, null], "900 K": [null, null, null, null]}, "seebeck_mass_in_electron_masses": {"300 K": [1.7, 1.7, 1.9, 2.2], "600 K": [2.0, 2.0, 2.0, 2.1], "900 K": [2.1, 2.1, 2.1, 2.1]}, "highest_power_factor_over_relaxation_time_1e10_W_per_m_K2_s": {"300 K": null, "600 K": null, "900 K": null}, "doping_at_that_power_factor_per_cm3": {"300 K": null, "600 K": null, "900 K": null}, "seebeck_coefficient_at_that_power_factor_microvolt_per_K": {"300 K": null, "600 K": null, "900 K": null}, "gap_of_these_bands_eV": 2.71}, "ground_state": {"method": "r²SCAN", "program": "dft", "energy_above_hull_meV_per_atom": 0, "magnetic_order": "none"}, "notes_on_the_results": {"notes": ["The bands have a gap of 2.71 eV, against a gap of 2.73 eV without spin–orbit coupling.", "The sums count the calculated bands' states within 1.2 eV of the band edges, with BoltzTraP2's limit on the Fermi function's argument (fd._FD_XMAX) set to 60. For the second set, our script finds the mean squared velocity at each energy in bins of 0.005 meV, on up to eight randomly shifted k-meshes.", "BoltzTraP2 interpolated the bands from 243 k-points that symmetry leaves distinct, and misses further points near the edges by about 2 meV. The crystal's lattice planes lie up to 43.6 Å apart, so each k-point near a band edge was put on a line of 16 across the zone, at right angles to those planes. As a check, the sums were repeated with lines of half as many, and with a Fourier series that is smoother from one line to the next, each time with other random shifts. That changes the given tables of Seebeck coefficients and conductivities by 5% or less, with a coefficient's size taken as at least 86 μV/K and at most 500. Any that it changes by over 5%, or doesn't give, is null, as is an axis's coefficient wherever its conductivity is. So is any mass or power factor that rests on one, or itself changes by over 10%, or whose best doping isn't settled."]}, "run_times": {"this_property": ["r²SCAN+SOC single point with band energies, 4 runs (28 atoms, 36 k-points): from 23 s to 52 s (both of those: bands at 14 k-points) on 16 vCPUs, summing to 2.8 min.", "r²SCAN+SOC single point with band energies, 2 runs (28 atoms, 36 k-points): 3.1 min (bands at 102 k-points) and 4.8 min (bands at 101 k-points) on 16 vCPUs (Intel Xeon).", "BoltzTraP2, band interpolation and Boltzmann transport, 3 runs (28 atoms, 84 bands): from 2.0 min (127 irreducible k-points) to 8.1 min (243 irreducible k-points) on 4 vCPUs (AMD EPYC), summing to 16 min.", "Together these used 3.9 vCPU-hours."]}}